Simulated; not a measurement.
{"formula": "MgCoF6", "space_group": "R-3", "property": "infrared spectrum", "method": {"name": "r²SCAN+U (U = 2.3 eV on Co), from the harmonic vibrations at Γ and the Born charges, with those charges from Berry phases, and with the electronic permittivity in HSE06", "program": "dft", "known_error": "In our tests of r²SCAN on 200 measured infrared and Raman lines of 41 crystals, half of the frequencies were within 1.6% and nine in ten within 7%, soft ones worst, but no intensity was compared with a measurement; none of those tests was on a magnet."}, "notes": ["In our tests HSE06's electronic permittivity was 5% below the measured one in MnO, and 7 to 25% below PBEsol+U's in four oxides.", "By symmetry, the optical modes are 3Ag + 3Eg, seen in Raman spectra alone; and 4Au + 4Eu, seen in infrared spectra alone.", "Only a few kinds of bond are examined in naming a mode's motion, so it may also stretch others.", "The magnetic order has less symmetry than the atoms, and the modes are averaged over its domains, so any splitting that it causes is left out.", "The lines are at their harmonic, transverse frequencies. Stability away from Γ wasn't calculated. Intensities are areas, averaged over directions and for a mole of the formula as it's written. A relative one has the largest as 100, and is null where symmetry forbids the line. Brackets give the direction of the field that is absorbed. Only the main shares of the kinetic energy are given.", "The remaining notes are on the crystal's structure and ground state.", "In our tests on five chlorides and bromides, the gap in r²SCAN with a U was up to 1.5 eV too narrow. We have tested no fluoride, whose gap may be several eV too narrow.", "r²SCAN+U can choose the wrong magnetic order, or give one to a crystal that really has none."], "caution": "The crystal's structure or ground state is in some doubt; see the notes after the results.", "structure": {"cell": {"a": 4.889, "c": 12.969}, "sites": [["Mg", "3a", 0, 0, 0], ["Co", "3b", 0, 0, 0.5], ["F", "18f", 0.0223, 0.382, 0.2456]], "relaxed_in": "r²SCAN+U (U = 2.3 eV on Co)", "starting_structure": "a calculated one from the Materials Project"}, "values": {"infrared_active_lines": 8, "strongest_line_cm-1": 634, "its_intensity_km_per_mol": 985, "total_intensity_km_per_mol": 2499, "highest_polar_longitudinal_frequency_cm-1": 727, "lines": [{"frequency_cm-1": 145, "symmetry": "Eg", "relative_intensity": null, "raman_active": true, "kinetic_energy": "F 100%"}, {"frequency_cm-1": 205, "symmetry": "Ag", "relative_intensity": null, "raman_active": true, "kinetic_energy": "F 100%"}, {"frequency_cm-1": 213, "symmetry": "Eu (⊥ c)", "relative_intensity": 7, "raman_active": false, "kinetic_energy": "F 92%"}, {"frequency_cm-1": 251, "symmetry": "Au (∥ c)", "relative_intensity": 17, "raman_active": false, "kinetic_energy": "F 59%, Mg 41%"}, {"frequency_cm-1": 301, "symmetry": "Eu (⊥ c)", "relative_intensity": 32, "raman_active": false, "kinetic_energy": "Mg 52%, F 37%"}, {"frequency_cm-1": 314, "symmetry": "Au (∥ c)", "relative_intensity": 7, "raman_active": false, "kinetic_energy": "F 81%, Co 16%"}, {"frequency_cm-1": 317, "symmetry": "Ag", "relative_intensity": null, "raman_active": true, "kinetic_energy": "F 100%"}, {"frequency_cm-1": 329, "symmetry": "Eg", "relative_intensity": null, "raman_active": true, "kinetic_energy": "F 100%"}, {"frequency_cm-1": 399, "symmetry": "Au (∥ c)", "relative_intensity": 16, "raman_active": false, "kinetic_energy": "Mg 44%, F 40%, Co 15%"}, {"frequency_cm-1": 418, "symmetry": "Eu (⊥ c)", "relative_intensity": 24, "raman_active": false, "kinetic_energy": "F 54%, Mg 27%, Co 18%"}, {"frequency_cm-1": 495, "symmetry": "Eg", "relative_intensity": null, "raman_active": true, "kinetic_energy": "F 100%", "motion": "stretches Co–F"}, {"frequency_cm-1": 617, "symmetry": "Au (∥ c)", "relative_intensity": 52, "raman_active": false, "kinetic_energy": "F 62%, Co 38%", "motion": "stretches Co–F"}, {"frequency_cm-1": 629, "symmetry": "Ag", "relative_intensity": null, "raman_active": true, "kinetic_energy": "F 100%", "motion": "stretches Co–F"}, {"frequency_cm-1": 634, "symmetry": "Eu (⊥ c)", "relative_intensity": 100, "raman_active": false, "kinetic_energy": "F 60%, Co 40%", "motion": "stretches Co–F"}]}, "ground_state": {"method": "r²SCAN+U", "program": "dft", "energy_above_hull_meV_per_atom": 0, "magnetic_order": "antiferromagnetic", "kind_of_order_is_decided_in_this_method": false}, "notes_on_the_results": {"notes": ["The Born charges, as means over directions and each element's atoms, are 2.56 for Mg, 3.09 for Co and −0.94 for F. A line's dipole needn't follow from the mean Born charges, since their principal values run from −1.85 to −0.47 for F.", "The remaining notes are on the crystal's structure and ground state.", "The magnetic order is undecided, since the lowest states are too close to rank with confidence.", "The gap depends on the order: in r²SCAN+U and on the same k-points, another state, with a net moment of 1.0 μB per formula unit, has a gap that is 0.16 eV narrower."]}, "run_times": {"this_property": ["r²SCAN+U finite-difference Γ-point phonons with their ground state (16 atoms, 90 k-points, spin-polarised): 3.3 min on 16 vCPUs (AMD EPYC).", "r²SCAN+U single point with Berry-phase polarisation, 25 runs (16 atoms, 144 k-points, spin-polarised): 10 to 42 s each on 16 vCPUs, summing to 9.5 min.", "HSE06 single point (16 atoms, 24 k-points, spin-polarised): 3.4 min on 16 vCPUs (Intel Xeon).", "HSE06 DFPT permittivity and Born charges with their ground state (16 atoms, 24 k-points, further k-points of its own for the field's response, spin-polarised): 3.3 min on 16 vCPUs (AMD EPYC).", "Together these used 5.2 vCPU-hours."]}}